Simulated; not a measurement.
{"material": "amorphous SiO₂/largely crystalline HfO₂ with an oxide layer of 50% Sc and 50% Zr", "family": "dipole layers between amorphous silica and largely crystalline hafnia", "design": {"dopant": "Sc", "codopant": "Zr", "share": 50}, "added_cations_1e14_per_cm2": {"Sc": 3.63, "Zr": 3.63}, "method": "Learned potentials made this structure. NEP89 quenched the two films, and PET-MAD relaxed them, and then, with every mass set to 25 u, melted the middle of the stack at 5000 K, held it at 3200 K for 4.5 ps, cooled it to 1400 K in 9 ps and then to 100 K, and relaxed it. r²SCAN at 500 eV (PAW, Γ point, dipole correction) then relaxed it for up to 12 steps, towards 0.12 eV/Å. Atoms tagged 0 stayed where the potentials put them, and those tagged 2 moved as one body. The undoped stacks' and crystalline oxides' values were calculated beforehand in the DFT code, with the same PAW files. A threshold shift is the vacuum step of a blank, which is the same stack with a layer of HfO₂, less this stack's.", "check_against_measurements": "This method missed its check: for six elements, differences between mean shifts were 0.32 V off, where 0.25 was allowed and predicting no change gives 0.44. That supports a large change's direction, and not its size. The other quantities are unchecked. Measured with Sc alone, in other stacks: −0.05 V for a whole film of its oxide, with fixed charge taken out (Adachi et al., ECS Transactions 11(4), 157, 2007). No measured shift was compared for Zr.", "limits": "There is no silicon channel, gate metal or fixed charge, and the layer was put at the interface by hand. The potentials have no explicit long-range electrostatics. PET-MAD's energies favour large dipoles more than r²SCAN's do, so it probably exaggerates differences between layers. The slab's free faces can set its gap. The melt's height is fixed by an assumed volume for each oxide, which the added thickness mostly repeats.", "note": "This is one small glass. Its step scatters from glass to glass by 0.6 to 1.2 V, depending on the layer, so only the mean of many is a prediction. A state's shares are as the DFT code divides it among the atoms, and another division would give other shares.", "zero_of_the_shifts": "The blank only adds HfO₂ to HfO₂, which should shift nothing, yet its vacuum step lies 0.26 ± 0.05 V from that of the stack with no layer, for an unknown cause. So the zero of these shifts is unsure by about that much, and those from the blank were mostly more negative than the measured ones. This layer's mean shift is negative from the blank and positive from the stack with no layer, so the calculation doesn't show which way it moves a threshold.", "threshold_shift_of_all_cells_V": {"mean": -0.01, "standard_error": 0.059, "cells": 127, "mean_from_the_stack_with_no_layer": 0.251}, "r2SCAN": {"vacuum_step_hafnia_less_silica_eV": -1.743, "slab_gap_eV": 4.312, "highest_filled_state_shares": {"O": 0.95, "Si": 0.0, "Hf": 0.01, "Sc": 0.01, "Zr": 0.03}, "lowest_empty_state_shares": {"O": 0.39, "Si": 0.0, "Hf": 0.58, "Sc": 0.03, "Zr": 0.0}, "threshold_shift_V": 0.947, "largest_force_left_eV_per_angstrom": 0.042, "dopants": {"Sc": {"effective_coordination_number": 5.02, "oxygen_bond_angstrom": 2.093, "share_of_its_oxygens_on_Si": 0.05, "share_of_its_oxygens_on_Hf": 0.68}, "Zr": {"effective_coordination_number": 5.49, "oxygen_bond_angstrom": 2.092, "share_of_its_oxygens_on_Si": 0.35, "share_of_its_oxygens_on_Hf": 0.35}}, "Si_O_Si_bridges": 45, "oxygens_on_one_Si": 6, "O_O_bonds": 0}, "structure_from_the_learned_potentials": {"cell_angstrom": [10.5, 10.5, 29.0], "elements": "O Si O O Si O O O Si O O O Si Si O O Si O O Si Si Si O O O O O O O Si Si O O Si O Si Si O Si O O O O O O O Si O O Si O Si O Si O Si O O O Si O O O Si O O Si Si O O O O O O Hf O O Hf O Hf O Hf O O Hf O O O O O O Hf O O Hf Hf O O Hf O Hf O O O O O O Hf Hf Hf O Hf O Hf Hf O Hf O O O O Hf O O O Hf Hf O O Hf O O O Hf O O Hf O O O Hf O O O Sc O Sc Sc Zr Zr O O O Sc O O Zr Zr O O O O O O O O", "tags": "1110100111100111100000000110110111001101000010001111101001101001000010112221222212112121221121211111221121111122211211221122122112221211122212211111111111111111111111", "positions_angstrom": [[9.664, 6.044, 15.785], [0.688, 8.769, 11.033], [5.896, 6.052, 9.2], [5.727, 4.44, 7.342], [6.144, 7.076, 13.679], [9.86, 3.636, 5.943], [4.069, 10.345, 7.681], [9.742, 9.329, 10.402], [1.073, 2.308, 11.735], [6.823, 3.766, 9.638], [5.898, 7.163, 12.093], [3.89, 1.062, 5.339], [5.192, 7.603, 6.127], [5.934, 0.652, 10.94], [10.404, 2.506, 12.832], [3.133, 6.0, 9.335], [1.59, 6.528, 9.297], [2.062, 2.992, 5.691], [9.553, 6.292, 6.101], [6.739, 4.906, 8.5], [4.602, 10.347, 6.136], [10.162, 10.208, 6.569], [0.714, 2.523, 7.879], [4.682, 3.587, 5.255], [3.867, 2.398, 7.597], [7.611, 7.698, 10.243], [7.691, 7.339, 14.028], [0.279, 1.008, 5.771], [8.857, 2.18, 9.273], [8.59, 8.676, 9.417], [3.622, 2.554, 5.978], [0.751, 5.686, 10.365], [4.538, 0.506, 11.77], [6.176, 8.137, 10.851], [6.201, 0.14, 6.304], [4.479, 6.776, 8.97], [1.315, 5.211, 11.797], [0.541, 1.611, 10.363], [4.22, 1.172, 8.623], [3.067, 1.054, 9.764], [7.399, 4.626, 5.367], [4.439, 8.884, 5.429], [8.222, 4.952, 7.814], [5.248, 6.187, 5.332], [5.623, 1.114, 9.397], [1.017, 6.368, 7.808], [5.783, 4.693, 5.75], [9.318, 7.638, 8.436], [0.309, 7.933, 12.36], [9.45, 3.831, 12.853], [4.997, 8.009, 14.38], [2.982, 0.485, 11.299], [2.271, 1.466, 12.373], [8.778, 4.847, 6.267], [6.548, 9.689, 11.167], [7.301, 9.563, 6.806], [8.658, 9.953, 6.028], [1.791, 3.721, 11.47], [2.42, 6.057, 12.591], [10.303, 7.266, 7.192], [7.075, 1.739, 11.333], [10.142, 0.188, 8.123], [4.367, 7.405, 7.497], [7.875, 2.832, 10.409], [7.586, 9.566, 8.409], [0.325, 8.695, 6.538], [10.347, 1.604, 8.89], [0.586, 2.57, 6.263], [8.655, 3.796, 11.453], [6.732, 8.081, 6.404], [1.414, 8.046, 9.752], [4.806, 8.064, 9.958], [8.767, 9.43, 21.731], [5.268, 6.707, 21.93], [1.768, 8.181, 23.316], [8.774, 5.162, 18.129], [3.51, 1.785, 23.74], [0.014, 0.344, 22.21], [5.261, 4.177, 21.734], [0.014, 5.593, 22.217], [0.085, 2.748, 19.647], [5.27, 8.18, 23.321], [3.489, 5.276, 20.048], [1.568, 5.428, 15.005], [7.016, 0.343, 22.217], [3.445, 0.04, 19.879], [7.013, 1.782, 23.745], [10.494, 8.008, 19.803], [0.018, 9.476, 23.683], [1.766, 6.706, 21.928], [5.507, 5.605, 14.154], [8.774, 3.873, 19.669], [1.764, 1.457, 21.924], [3.737, 4.144, 15.542], [8.762, 2.929, 23.321], [1.625, 9.18, 19.591], [1.266, 10.362, 17.888], [7.076, 8.071, 19.906], [7.021, 1.287, 18.426], [8.733, 7.737, 18.008], [1.762, 2.928, 23.317], [7.021, 9.476, 23.693], [1.713, 7.74, 17.883], [10.467, 5.16, 12.786], [3.517, 7.037, 23.74], [8.798, 0.114, 18.075], [2.048, 2.392, 17.842], [5.196, 3.75, 19.662], [10.462, 1.495, 18.08], [3.47, 6.562, 18.372], [0.014, 1.782, 23.741], [3.515, 5.593, 22.215], [8.766, 6.707, 21.929], [3.606, 1.038, 18.126], [1.857, 3.826, 19.633], [8.764, 1.46, 21.928], [8.892, 4.141, 16.17], [7.053, 0.09, 20.08], [3.52, 9.479, 23.691], [0.019, 7.034, 23.744], [5.244, 5.119, 18.147], [8.822, 9.232, 19.59], [5.273, 9.427, 21.735], [5.266, 1.456, 21.931], [7.043, 5.257, 20.092], [8.768, 8.18, 23.318], [7.015, 5.592, 22.218], [0.033, 5.263, 20.056], [8.636, 2.576, 18.016], [3.515, 0.343, 22.214], [7.005, 4.225, 23.695], [1.772, 9.428, 21.73], [0.02, 2.928, 16.392], [5.262, 2.931, 23.319], [6.945, 9.213, 16.113], [0.011, 0.075, 20.083], [5.285, 9.11, 19.676], [8.756, 4.179, 21.737], [7.019, 7.033, 23.745], [1.762, 4.178, 21.734], [7.039, 6.543, 18.517], [0.007, 4.225, 23.691], [3.51, 4.228, 23.692], [5.199, 2.328, 18.027], [1.68, 9.033, 16.285], [7.001, 3.432, 16.199], [1.873, 3.926, 16.264], [10.469, 6.498, 18.407], [5.597, 4.735, 16.088], [3.401, 6.223, 14.452], [10.283, 8.586, 15.43], [3.504, 2.7, 19.897], [8.648, 3.933, 14.2], [5.064, 8.754, 16.283], [1.953, 9.744, 11.388], [3.422, 8.047, 19.783], [0.414, 6.99, 14.179], [8.349, 7.896, 15.861], [1.83, 5.101, 17.995], [5.466, 10.35, 18.104], [2.165, 7.899, 14.684], [6.967, 6.3, 16.474], [3.917, 6.726, 16.39], [5.301, 7.697, 18.187], [6.979, 2.729, 19.871], [3.453, 10.092, 16.562]]}, "structure_after_r2SCAN": {"cell_angstrom": [10.5, 10.5, 29.0], "elements": "O Si O O Si O O O Si O O O Si Si O O Si O O Si Si Si O O O O O O O Si Si O O Si O Si Si O Si O O O O O O O Si O O Si O Si O Si O Si O O O Si O O O Si O O Si Si O O O O O O Hf O O Hf O Hf O Hf O O Hf O O O O O O Hf O O Hf Hf O O Hf O Hf O O O O O O Hf Hf Hf O Hf O Hf Hf O Hf O O O O Hf O O O Hf Hf O O Hf O O O Hf O O Hf O O O Hf O O O Sc O Sc Sc Zr Zr O O O Sc O O Zr Zr O O O O O O O O", "tags": "1110100111100111100000000110110111001101000010001111101001101001000010112221222212112121221121211111221121111122211211221122122112221211122212211111111111111111111111", "positions_angstrom": [[9.41, 6.208, 15.728], [0.649, 8.8, 11.02], [5.889, 6.044, 9.208], [5.727, 4.44, 7.342], [5.963, 7.249, 13.678], [9.86, 3.636, 5.943], [4.069, 10.345, 7.681], [9.711, 9.362, 10.387], [1.062, 2.341, 11.734], [6.819, 3.761, 9.631], [5.798, 7.249, 12.087], [3.89, 1.062, 5.339], [5.192, 7.603, 6.127], [5.925, 0.665, 10.938], [10.402, 2.53, 12.853], [3.12, 6.032, 9.362], [1.576, 6.552, 9.301], [2.062, 2.992, 5.691], [9.553, 6.292, 6.101], [6.739, 4.906, 8.5], [4.602, 10.347, 6.136], [10.162, 10.208, 6.569], [0.714, 2.523, 7.879], [4.682, 3.587, 5.255], [3.867, 2.398, 7.597], [7.599, 7.696, 10.25], [7.497, 7.546, 14.046], [0.279, 1.008, 5.771], [8.848, 2.164, 9.27], [8.578, 8.672, 9.41], [3.622, 2.554, 5.978], [0.708, 5.728, 10.366], [4.525, 0.495, 11.764], [6.16, 8.165, 10.825], [6.201, 0.14, 6.304], [4.479, 6.776, 8.97], [1.242, 5.263, 11.811], [0.539, 1.632, 10.367], [4.22, 1.172, 8.623], [3.059, 1.049, 9.756], [7.399, 4.626, 5.367], [4.439, 8.884, 5.429], [8.222, 4.952, 7.814], [5.248, 6.187, 5.332], [5.619, 1.126, 9.398], [1.017, 6.368, 7.808], [5.783, 4.693, 5.75], [9.318, 7.638, 8.436], [0.218, 7.967, 12.335], [9.421, 3.837, 12.856], [4.797, 8.191, 14.34], [2.966, 0.488, 11.288], [2.274, 1.499, 12.347], [8.778, 4.847, 6.267], [6.554, 9.709, 11.144], [7.301, 9.563, 6.806], [8.658, 9.953, 6.028], [1.743, 3.776, 11.496], [2.34, 6.123, 12.6], [10.303, 7.266, 7.192], [7.061, 1.75, 11.339], [10.142, 0.188, 8.123], [4.367, 7.405, 7.497], [7.868, 2.825, 10.399], [7.586, 9.566, 8.409], [0.325, 8.695, 6.538], [10.347, 1.604, 8.89], [0.586, 2.57, 6.263], [8.657, 3.785, 11.441], [6.732, 8.081, 6.404], [1.388, 8.073, 9.752], [4.81, 8.095, 9.913], [8.569, 9.599, 21.738], [5.07, 6.876, 21.937], [1.57, 8.35, 23.323], [8.59, 5.365, 18.117], [3.312, 1.954, 23.747], [-0.184, 0.514, 22.217], [5.063, 4.347, 21.74], [-0.184, 5.763, 22.224], [-0.115, 2.944, 19.631], [5.072, 8.349, 23.327], [3.29, 5.464, 20.054], [1.374, 5.623, 15.045], [6.818, 0.512, 22.224], [3.243, 0.233, 19.871], [6.816, 1.952, 23.752], [10.306, 8.197, 19.816], [-0.18, 9.645, 23.69], [1.568, 6.876, 21.935], [5.328, 5.795, 14.186], [8.578, 4.071, 19.659], [1.566, 1.626, 21.931], [3.54, 4.344, 15.563], [8.564, 3.099, 23.328], [1.429, 9.381, 19.582], [1.052, 10.561, 17.872], [6.88, 8.265, 19.914], [6.827, 1.482, 18.429], [8.552, 7.937, 18.021], [1.564, 3.098, 23.324], [6.823, 9.646, 23.7], [1.522, 7.945, 17.886], [10.395, 5.197, 12.792], [3.319, 7.206, 23.747], [8.605, 0.319, 18.096], [1.868, 2.595, 17.862], [5.003, 3.935, 19.669], [10.267, 1.707, 18.06], [3.274, 6.766, 18.386], [-0.184, 1.951, 23.748], [3.318, 5.763, 22.222], [8.569, 6.876, 21.936], [3.422, 1.222, 18.112], [1.67, 4.006, 19.644], [8.566, 1.629, 21.935], [8.7, 4.306, 16.143], [6.853, 0.279, 20.085], [3.322, 9.648, 23.698], [-0.179, 7.203, 23.751], [5.054, 5.331, 18.179], [8.63, 9.423, 19.595], [5.075, 9.596, 21.742], [5.068, 1.625, 21.938], [6.859, 5.446, 20.097], [8.571, 8.35, 23.325], [6.817, 5.761, 22.225], [-0.172, 5.448, 20.069], [8.429, 2.786, 17.991], [3.317, 0.512, 22.221], [6.807, 4.394, 23.701], [1.574, 9.597, 21.737], [-0.153, 3.12, 16.412], [5.064, 3.1, 23.326], [6.751, 9.42, 16.131], [-0.178, 0.254, 20.096], [5.086, 9.313, 19.676], [8.558, 4.348, 21.743], [6.821, 7.202, 23.752], [1.564, 4.347, 21.741], [6.847, 6.749, 18.53], [-0.191, 4.394, 23.698], [3.313, 4.397, 23.698], [5.0, 2.542, 18.024], [1.465, 9.228, 16.263], [6.804, 3.68, 16.171], [1.694, 4.125, 16.302], [10.283, 6.697, 18.432], [5.379, 4.958, 16.116], [3.216, 6.413, 14.458], [10.085, 8.737, 15.433], [3.316, 2.89, 19.921], [8.589, 3.939, 14.188], [4.877, 8.938, 16.267], [1.916, 9.763, 11.41], [3.221, 8.239, 19.799], [0.211, 7.117, 14.189], [8.149, 8.098, 15.871], [1.625, 5.307, 18.017], [5.27, 10.56, 18.113], [1.958, 8.065, 14.679], [6.731, 6.553, 16.495], [3.744, 6.913, 16.406], [5.098, 7.906, 18.208], [6.79, 2.916, 19.874], [3.261, 10.261, 16.572]]}, "run_times": ["melt and quench of 2 cells with the learned potential PET-MAD, 64 runs (166 atoms): 2,042 to 5,586 s each on 4 vCPUs (AMD EPYC, Intel Xeon).", "r²SCAN relaxation, 128 runs (166 atoms): 121 to 901 s each on 16 vCPUs (AMD EPYC, Intel Xeon).", "HSE06 single point, 4 runs (166 atoms): 577 to 1,641 s each on 16 vCPUs (AMD EPYC, Intel Xeon)."]}